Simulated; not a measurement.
{"formula": "CrN", "space_group": "Pmmn", "property": "relaxed structure and ground state", "method": {"name": "PBE+D3", "program": "dft", "in_general": "The crystal is relaxed with density functional theory in a plane-wave PAW code, using PBE+D3, with spin. That is PBE, a GGA functional, with the D3(BJ) correction for dispersion forces. DFT starts from a learned potential's guess (PET-MAD or PET-OMat) where that lies near the starting structure, and from the starting structure too where the guess goes far. A few collinear magnetic orders are tried wherever a moment survives, and the relaxation keeps the starting symmetry unless such an order lowers it. All this is at 0 K, for perfectly ordered crystals, without zero-point energy, spin–orbit coupling or a Hubbard U."}, "structure": {"origin_choice": 2, "cell": {"a": 2.976, "b": 4.052, "c": 2.831}, "sites": [["Cr", "2a", 0.25, 0.25, 0.2034], ["N", "2b", 0.25, 0.75, 0.2874]], "relaxed_in": "PBE+D3", "starting_structure": "a measured one from the Crystallography Open Database", "before_relaxation": {"space_group": "Fm-3m", "cell": {"a": 4.148}, "sites": [["Cr", "4a", 0, 0, 0], ["N", "4b", 0.5, 0.5, 0.5]]}}, "values": {"volume_Å3_per_atom": 8.54, "density_g_per_cm3": 6.42, "formation_energy_eV_per_atom": -0.554, "band_gap_eV": 0.0, "magnetic_order": "antiferromagnetic", "net_spin_moment_μB_per_formula_unit": 0.0, "largest_atomic_spin_moment_μB": 1.99}, "measured": ["Measured at an unlisted temperature, in space group Fm-3m: a = 4.148 Å (Nolze et al., Mineralogical Magazine, 2006; COD 9016422). The relaxed volume is 4.3% smaller. The relaxed crystal is less symmetric than the measured one: its cell's shape differs by strains of up to 2.9%, and its atoms are displaced by up to 0.13 Å. The measured crystal has half as many atoms in its primitive cell."], "notes_on_the_results": {"notes": ["Relaxed CrN: space group Pmmn, 4 atoms in the primitive cell, 8.54 Å³ per atom, 6.42 g/cm³", "The crystal began in space group Fm-3m with 2 atoms in the primitive cell, and lost some of that symmetry.", "Neighbours: Cr has 6 N (4 at 2.04 and 2 at 2.07 Å) and 12 Cr at 2.77 to 3.02 Å [CrN₆ octahedron, angles 85 to 95°]. N has 6 Cr (4 at 2.04 and 2 at 2.07 Å).", "Formation energy: −0.554 eV per atom, from antiferromagnetic bcc Cr (space group Im-3m) and N₂ molecules.", "Magnetism: antiferromagnetic, with no net moment. Spins are opposed in all of the Cr–Cr pairs at 2.77 Å and in all at 2.83 Å. The spins form (001) layers 1.1 to 1.7 Å apart, two up and two down. In the usual cubic axes of the undistorted crystal, they are (110) layers. The pairs that N bridges at over 140° are Cr–N–Cr at 4.05 Å (167°), all parallel; and Cr–N–Cr at 4.11 Å (179°), all opposed. The moments within atomic spheres, whose radii are about 0.4 of each atom's shortest bond and so grow with it, are Cr ±1.99 μB.", "This is the lowest state found from 19 collinear starts. On the structure relaxed from parallel spins, rougher runs with fewer k-points give the states these energies in meV per Cr, by the share of Cr–Cr pairs that are opposed: 2/3 at 2.90 Å and 1/3 at 4.10 Å, −238; 2/3 at 2.90 Å and none at 4.10 Å, −199; 7/12 at 2.90 Å and half at 4.10 Å, −195; this order (half at 2.90 Å and 2/3 at 4.10 Å), −190; half at 2.90 Å and all at 4.10 Å, −182; parallel, 0. With each relaxed and with the full k-points, this state lies 298 meV per Cr below parallel spins. The order that is lowest in the list ends 60 meV per Cr above this one. The list leaves out further states, from −115 up.", "Band gap (PBE+D3): none, as the valence and conduction bands overlap, by at least 0.47 eV. The density of states at the Fermi level, averaged over about 0.1 eV, is 0.18 per eV per atom."]}, "run_times": {"this_calculation": ["PBE+D3 single point, 25 runs: from 1 s (2 atoms, 8×8×8 k-mesh, spin-polarised) to 13 s (8 atoms, 864 k-points, spin-polarised, light settings) on 4 vCPUs (Intel Xeon), summing to 82 s.", "PBE+D3 single point, 3 runs (8 atoms, spin-polarised): from 8 s (1,250 k-points) to 26 s (1,024 k-points, light settings) on 16 vCPUs (Intel Xeon), summing to 55 s.", "PBE+D3 relaxation, 5 runs (spin-polarised): from 7 s (2 atoms, 17×17×17 k-mesh, 5 steps) to 29 s (8 atoms, 588 k-points, 7 steps) on 4 vCPUs (Intel Xeon), summing to 92 s.", "PBE+D3 relaxation, 3 runs (spin-polarised): from 11 s (4 atoms, 6,912 k-points, 4 steps) to 2.9 min (8 atoms, 560 k-points, 12 steps) on 16 vCPUs (Intel Xeon), summing to 4.6 min.", "PBE+D3 single point with band energies, 5 runs (8 atoms, 3,456 k-points, spin-polarised): from 28 s (bands at 814 k-points) to 73 s (bands at 506 k-points) on 16 vCPUs (Intel Xeon), summing to 4.2 min.", "s-dftd3, D3 dispersion energies at several volumes (8 atoms): 1 s on 4 vCPUs (AMD EPYC).", "Together these used 2.8 vCPU-hours."]}}